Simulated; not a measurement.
{"formula": "HoCrO4", "space_group": "I4_1/a", "property": "orbital make-up of the electronic states", "method": {"name": "r²SCAN+U (U = 1 eV on Cr), with Löwdin's projections of the states", "program": "our DFT code", "known_error": "In our tests on eleven compounds of Cr to Ni, VASP's U, which acts on other orbitals than our DFT code's, gave the d states 1 to 9 points more of the valence edge, in one made the lowest empty state another band's, and moved the d states' centre up by up to 0.4 eV and the anion's p down by up to 0.6 in the five where those were compared, while another choice of orbitals often changes a share by 10 to 60% of itself."}, "notes": ["Our DFT code projects the states on free atoms' orbitals, made orthogonal by Löwdin's method, and our own script averages over energy, so counts and shares are approximate.", "A shell's centre is the mean energy of the middle 80% of its filled states, over all its element's atoms, and its marks are the means around their 10% and 90% points. Its count includes its share of the bonds, so a formally empty shell has one too.", "What a shell has below the lowest energy that is counted, as in the 2s bands of N, O and F, is left out, so its count can be short.", "Energies are from the valence-band top, and states are counted down to −12 eV. A shell may have gaps between its marks, so its centre is a mean and needn't be a level. Weight in a distant band can pull a mark far out, and the centre too.", "The U lowers the filled states of the shell that it acts on and raises the empty ones, so these figures depend on its size.", "The shares of the highest filled and the lowest empty state are means over any states that are degenerate with them. Those within 0.3 eV can differ, since a flatter band nearby can outweigh that state.", "The rest of the states lies in shells that aren't named, such as most elements' outer s, or in no orbital, as between the atoms. Most metals' empty p shells aren't projected on, so their neighbours' counts and shares take in part of that weight.", "The d shell of Ho is wide enough to take in part of the neighbours' states, so its weight in the filled states can be too high.", "The remaining notes are on the crystal's structure and ground state.", "A real form can lie above another if it is made at high pressure or temperature. DFT can also misrank two forms, as r²SCAN puts rutile above anatase, and hcp Co above bcc.", "Ho is calculated as trivalent, with its 4f electrons held in the core, so their moment and levels are left out. Its PAW file is pslibrary's, regenerated with an added f projector that was set by agreement with VASP.", "r²SCAN+U can choose the wrong magnetic order, or give one to a crystal that really has none."], "caution": "The crystal's structure or ground state is in some doubt; see the notes after the results.", "values": {"filled_shells": {"Ho 5d": {"electrons_per_atom": 1.1, "centre_eV": -4.46, "lower_mark_eV": -5.9, "upper_mark_eV": -2.1}, "Cr 3d": {"electrons_per_atom": 3.9, "centre_eV": -4.61, "lower_mark_eV": -5.9, "upper_mark_eV": -1.0}, "O 2p": {"electrons_per_atom": 4.8, "centre_eV": -3.72, "lower_mark_eV": -5.6, "upper_mark_eV": -1.8}}, "shares_within_0.3_eV_of_the_valence_band_top_percent": {"O 2p": 46, "Cr 3d": 46, "Ho 5d": 4, "the rest": 4}, "shares_within_0.3_eV_of_the_conduction_band_bottom_percent": {"Cr 3d": 58, "O 2p": 30, "Ho 5d": 8, "the rest": 3}, "shares_of_the_highest_filled_state_percent": {"O 2p": 49, "Cr 3d": 44, "Ho 5d": 2, "the rest": 4}, "shares_of_the_lowest_empty_state_percent": {"Cr 3d": 60, "O 2p": 25, "Ho 5d": 13, "the rest": 2}}, "structure": {"origin_choice": 2, "cell": {"a": 4.979, "c": 11.162}, "sites": [["Ho", "4a", 0, 0.25, 0.125], ["Cr", "4b", 0, 0.25, 0.625], ["O", "16f", 0.1444, -0.0079, 0.7028]], "relaxed_in": "r²SCAN+U (U = 1 eV on Cr)", "starting_structure": "a measured one from the Crystallography Open Database"}, "ground_state": {"method": "r²SCAN+U", "program": "our DFT code", "energy_above_hull_meV_per_atom": 10, "magnetic_order_without_4f_moments": "antiferromagnetic", "kind_of_order_is_decided_in_this_method": false}, "notes_on_the_results": {"notes": ["The remaining notes are on the crystal's structure and ground state.", "The crystal lies 10 meV per atom above another structure of this formula, a measured one (COD 1008139) in space group I4_1/amd.", "The magnetic order is undecided, since the lowest states are too close to rank with confidence.", "The gap depends on the order: in r²SCAN+U and on the same k-points, another state, with a net moment of 1.0 μB per formula unit, has a gap that is 0.29 eV narrower.", "The electrons with a U may settle in several states, and this is the lowest that a search found in this cell.", "In our tests on oxides of tetravalent or pentavalent Cr, so narrow a gap in r²SCAN with a U was typically a quarter of HSE06's. So it may be several times too narrow, though the only one that we could set against measurement was too wide."]}, "run_times": {"this_property": ["Our DFT code, r²SCAN+U single point with density of states (12 atoms, 7×7×7 k-mesh, 12×12×12 k-mesh for the density of states, spin-polarised): 1.9 min on 16 vCPUs (AMD EPYC)."]}}